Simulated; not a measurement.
{"pair": "Al–Y", "atomic_numbers": [13, 39], "series": ["Short-range repulsion between Al and another atom", "Short-range repulsion between Y and another atom"], "about": "The energy of two neutral atoms as they're pushed together, over that of the separate atoms in the same method. It sets how an ion scatters and slows in plasma etching, sputtering and implantation. Each value is that of the lowest electronic state found with the nuclei at rest. A real collision can be too fast to stay in that state, and can eject electrons, and in a solid the neighbours change the last few eV.", "method": "All-electron calculations in PySCF, spin-unrestricted, with scalar relativity (spin-free X2C), Gaussian nuclei, density fitting and no spin–orbit coupling. The basis is Dyall's uncontracted all-electron triple-zeta one, to which we added even-tempered diffuse functions, and d and f functions in its gaps. It has no counterpoise correction. Of the functionals, r²SCAN is the main one, and only ωB97M-V has a term for dispersion.", "search": "At each distance r²SCAN searched the spins and the numbers of filled σ, π, δ and φ orbitals, in the like double-zeta basis, with real orbitals and the symmetry C2v. It moved one electron at a time, tried the neighbouring distances' configurations and orbitals, and tried opposite spins on the two atoms. The other methods ranked up to twelve of its configurations within 2 eV of its lowest, in that basis. Its own lowest few and each of theirs were then run in the triple-zeta basis, where each method gives its lowest. They all start from r²SCAN's orbitals, so they can miss a state that it puts higher or lacks, as where Hartree–Fock would part the two spins further, or slide into another of the same symmetry. No solution's stability was tested, so one may be a saddle point, and too high. For each free atom, up to eight within 2 eV were run in every method. A d-block atom was also run from every high-spin filling of its s and d orbitals, and of their hybrids. Under about 100 eV, Hartree–Fock then made a like search of its own for the pair, and gives the lower of its two results. MP2 and CCSD(T) weren't run on that search's states.", "correlated_methods": "CCSD(T) is unrestricted MP2 in the triple-zeta basis, plus the difference between CCSD(T) and MP2 in the double-zeta one, without its highest empty orbitals. For the pair it's the lowest over the configurations that are lowest in r²SCAN, ωB97M-V or MP2. A run with an amplitude over 0.6 has broken down, and isn't counted, for the pair or for an atom. CCSD(T) also needs the same Hartree–Fock determinant in both bases. So under 100 eV it isn't given where a jump in the difference between their MP2 correlation energies suggests otherwise, as at about 0.2% of points. MP2 and CCSD(T) correlate the outer 32 of the 52 electrons, and are given only at distances where a gap still lies between those and the rest. In MP2 tests of four heavy pairs that freeze shallow shells, that raised the repulsion by up to 4% at 20 to 110 eV, and by up to 16% at a few eV.", "formulas": "ZBL, Kr–C and Molière aren't calculations of this pair. They're the general screened Coulomb formulas that simulators of sputtering and implantation use, with the last two on Firsov's screening length, as in SDTrimSP's manual (Mutzke et al., report IPP 2019-02).", "numerical_checks": "A sample of 89 pairs was searched again, about twice as widely. Atoms with open d shells are the hardest to search, and there is one such atom in 39 of those pairs, and two in 14. Of the sample's 1845 distances, the second search was over 0.05 eV lower at 5 (at worst by 0.08 eV, for Mg–La at 2.2 Å, or 4% of its energy of 2.11 eV), and the first at 4 (at worst by 0.12 eV, for Br–Zr at 2 Å, or 7.1% of its energy of -1.67 eV). At 24 test geometries of 12 pairs, a much finer grid, exact integrals on the same density, and dropping fewer nearly dependent functions each moved r²SCAN's repulsion by at most 0.004 eV, and at most 0.7%.", "lab_check": "This sort of pair hasn't been checked against measurements, which we have only for pairs of noble gases. Pairs of noble gases missed our check against 26 curves of 14 pairs, which were fitted to the scattering of fast beams between 1954 and 1974, and mostly come from one review (Leonas, Sov. Phys. Usp. 15, 266 (1973)). At the middles of those curves, from 0.4 to 78 eV, r²SCAN's closest approach is off by a mean 5.4% (the mark was 5%, the signed mean is +3.7% and the worst 13%), CCSD(T)'s by 5.4% and the ZBL formula's by 9.7%. In its changes between pairs, of a mean 0.61 Å, r²SCAN is off by 21% (the mark was a third), with the right sign in 219 of the 222 over 0.1 Å.", "doubts": ["Some of these results are doubtful; see the notes after them."], "free_atoms_in_r²SCAN": {"Al": {"spin": 1, "highest_filled_level_eV": -3.33}, "Y": {"spin": 1, "highest_filled_level_eV": -3.2}}, "energies_eV": [{"distance_Å": 0.2, "r²SCAN": 9529.9, "LDA": 9512.3, "PBE0": 9527.3, "ωB97M-V": 9531.7, "Hartree–Fock": 9543.7, "ZBL": 9314.4, "Kr–C": 9284.1, "Molière": 8999.9}, {"distance_Å": 0.25, "r²SCAN": 5894.3, "LDA": 5880.4, "PBE0": 5892.2, "ωB97M-V": 5896.0, "Hartree–Fock": 5905.9, "MP2": 5898.4, "CCSD(T)": 5900.0, "ZBL": 5772.3, "Kr–C": 5812.4, "Molière": 5744.9}, {"distance_Å": 0.3, "r²SCAN": 3838.2, "LDA": 3826.6, "PBE0": 3836.4, "ωB97M-V": 3839.6, "Hartree–Fock": 3847.0, "MP2": 3840.7, "CCSD(T)": 3842.0, "ZBL": 3784.1, "Kr–C": 3850.1, "Molière": 3915.0}, {"distance_Å": 0.35, "r²SCAN": 2630.0, "LDA": 2619.8, "PBE0": 2628.6, "ωB97M-V": 2631.4, "Hartree–Fock": 2638.2, "MP2": 2632.0, "CCSD(T)": 2633.2, "ZBL": 2586.4, "Kr–C": 2653.8, "Molière": 2793.2}, {"distance_Å": 0.4, "r²SCAN": 1885.9, "LDA": 1876.6, "PBE0": 1884.7, "ωB97M-V": 1887.2, "Hartree–Fock": 1894.3, "MP2": 1887.8, "CCSD(T)": 1889.1, "ZBL": 1826.2, "Kr–C": 1885.3, "Molière": 2059.4}, {"distance_Å": 0.45, "r²SCAN": 1396.3, "LDA": 1387.9, "PBE0": 1395.5, "ωB97M-V": 1397.7, "Hartree–Fock": 1405.5, "MP2": 1398.2, "CCSD(T)": 1399.7, "ZBL": 1323.9, "Kr–C": 1371.8, "Molière": 1555.3}, {"distance_Å": 0.5, "r²SCAN": 1042.2, "LDA": 1035.1, "PBE0": 1041.5, "ωB97M-V": 1043.4, "Hartree–Fock": 1050.0, "MP2": 1043.3, "CCSD(T)": 1044.6, "ZBL": 980.6, "Kr–C": 1018.2, "Molière": 1195.9}, {"distance_Å": 0.6, "r²SCAN": 584.3, "LDA": 579.2, "PBE0": 583.7, "ωB97M-V": 584.8, "Hartree–Fock": 589.1, "MP2": 584.0, "CCSD(T)": 584.5, "ZBL": 566.3, "Kr–C": 588.5, "Molière": 734.4}, {"distance_Å": 0.7, "r²SCAN": 351.2, "LDA": 347.0, "PBE0": 350.8, "ωB97M-V": 351.5, "Hartree–Fock": 355.5, "MP2": 351.0, "CCSD(T)": 351.3, "ZBL": 344.5, "Kr–C": 357.7, "Molière": 466.9}, {"distance_Å": 0.8, "r²SCAN": 227.8, "LDA": 224.1, "PBE0": 227.5, "ωB97M-V": 228.0, "Hartree–Fock": 231.8, "MP2": 227.8, "CCSD(T)": 228.0, "ZBL": 217.8, "Kr–C": 226.0, "Molière": 303.8}, {"distance_Å": 0.9, "r²SCAN": 154.8, "LDA": 152.5, "PBE0": 154.9, "ωB97M-V": 155.9, "Hartree–Fock": 158.3, "MP2": 155.7, "CCSD(T)": 156.1, "ZBL": 141.8, "Kr–C": 147.1, "Molière": 201.1}, {"distance_Å": 1.0, "r²SCAN": 106.5, "LDA": 104.5, "PBE0": 106.7, "ωB97M-V": 107.6, "Hartree–Fock": 110.0, "MP2": 107.5, "CCSD(T)": 108.0, "ZBL": 94.61, "Kr–C": 97.94, "Molière": 134.8}, {"distance_Å": 1.1, "r²SCAN": 73.16, "LDA": 71.36, "PBE0": 73.27, "ωB97M-V": 74.12, "Hartree–Fock": 76.39, "MP2": 74.13, "CCSD(T)": 74.54, "ZBL": 64.4, "Kr–C": 66.41, "Molière": 91.28}, {"distance_Å": 1.2, "r²SCAN": 49.47, "LDA": 47.57, "PBE0": 49.45, "ωB97M-V": 49.82, "Hartree–Fock": 52.97, "MP2": 49.73, "CCSD(T)": 50.15, "ZBL": 44.61, "Kr–C": 45.67, "Molière": 62.34}, {"distance_Å": 1.3, "r²SCAN": 32.95, "LDA": 31.38, "PBE0": 32.98, "ωB97M-V": 33.29, "Hartree–Fock": 36.17, "MP2": 33.26, "CCSD(T)": 33.66, "ZBL": 31.4, "Kr–C": 31.76, "Molière": 42.88}, {"distance_Å": 1.4, "r²SCAN": 21.97, "LDA": 20.66, "PBE0": 22.04, "ωB97M-V": 22.31, "Hartree–Fock": 24.94, "MP2": 22.33, "CCSD(T)": 22.7, "ZBL": 22.42, "Kr–C": 22.29, "Molière": 29.66}, {"distance_Å": 1.5, "r²SCAN": 14.7, "LDA": 13.61, "PBE0": 14.81, "ωB97M-V": 15.06, "Hartree–Fock": 17.5, "MP2": 15.1, "CCSD(T)": 15.45, "ZBL": 16.22, "Kr–C": 15.76, "Molière": 20.63}, {"distance_Å": 1.6, "r²SCAN": 9.862, "LDA": 8.933, "PBE0": 10.0, "ωB97M-V": 10.25, "Hartree–Fock": 12.55, "MP2": 10.29, "CCSD(T)": 10.62, "ZBL": 11.88, "Kr–C": 11.2, "Molière": 14.41}, {"distance_Å": 1.8, "r²SCAN": 4.362, "LDA": 3.627, "PBE0": 4.527, "ωB97M-V": 4.808, "Hartree–Fock": 6.559, "MP2": 4.777, "CCSD(T)": 5.089, "ZBL": 6.587, "Kr–C": 5.747, "Molière": 7.111}, {"distance_Å": 2.0, "r²SCAN": 1.578, "LDA": 0.995, "PBE0": 1.757, "ωB97M-V": 2.196, "Hartree–Fock": 3.133, "MP2": 2.103, "CCSD(T)": 2.258, "ZBL": 3.796, "Kr–C": 2.992, "Molière": 3.553}, {"distance_Å": 2.2, "r²SCAN": -0.052, "LDA": -0.539, "PBE0": 0.067, "ωB97M-V": 0.624, "Hartree–Fock": 1.132, "MP2": 0.608, "CCSD(T)": 0.613, "ZBL": 2.258, "Kr–C": 1.575, "Molière": 1.793}, {"distance_Å": 2.4, "r²SCAN": -1.059, "LDA": -1.487, "PBE0": -0.909, "ωB97M-V": -0.475, "Hartree–Fock": 0.102, "MP2": -0.476, "CCSD(T)": -0.627, "ZBL": 1.379, "Kr–C": 0.836, "Molière": 0.912}], "closest_approach": {"about": "The turning point of a head-on collision with that energy in the centre-of-mass frame, by interpolating each method's energies.", "values": [{"energy_eV": 1, "distance_Å": {"r²SCAN": 2.06, "LDA": 1.999, "PBE0": 2.077, "ωB97M-V": 2.146, "Hartree–Fock": 2.217, "MP2": 2.142, "CCSD(T)": 2.148, "ZBL": 2.535, "Kr–C": 2.343, "Molière": 2.373}, "formulas'_errors_in_%_of_r²SCAN's_distance": {"ZBL": 23.1, "Kr–C": 13.8, "Molière": 15.2}, "of_the_methods_but_Hartree–Fock": {"spread_in_%_of_r²SCAN's_distance": 7.2, "against_ZBL": "all stop the atoms closer together"}}, {"energy_eV": 3, "distance_Å": {"r²SCAN": 1.883, "LDA": 1.837, "PBE0": 1.896, "ωB97M-V": 1.926, "Hartree–Fock": 2.01, "MP2": 1.918, "CCSD(T)": 1.936, "ZBL": 2.089, "Kr–C": 1.999, "Molière": 2.049}, "formulas'_errors_in_%_of_r²SCAN's_distance": {"ZBL": 10.9, "Kr–C": 6.2, "Molière": 8.8}, "of_the_methods_but_Hartree–Fock": {"spread_in_%_of_r²SCAN's_distance": 5.2, "against_ZBL": "all stop the atoms closer together"}}, {"energy_eV": 10, "distance_Å": {"r²SCAN": 1.596, "LDA": 1.573, "PBE0": 1.6, "ωB97M-V": 1.606, "Hartree–Fock": 1.67, "MP2": 1.607, "CCSD(T)": 1.616, "ZBL": 1.657, "Kr–C": 1.634, "Molière": 1.703}, "formulas'_errors_in_%_of_r²SCAN's_distance": {"ZBL": 3.8, "Kr–C": 2.3, "Molière": 6.7}, "of_the_methods_but_Hartree–Fock": {"spread_in_%_of_r²SCAN's_distance": 2.7, "against_ZBL": "all stop the atoms closer together"}}, {"energy_eV": 30, "distance_Å": {"r²SCAN": 1.323, "LDA": 1.311, "PBE0": 1.323, "ωB97M-V": 1.326, "Hartree–Fock": 1.35, "MP2": 1.326, "CCSD(T)": 1.329, "ZBL": 1.313, "Kr–C": 1.316, "Molière": 1.397}, "formulas'_errors_in_%_of_r²SCAN's_distance": {"ZBL": -0.7, "Kr–C": -0.5, "Molière": 5.6}, "of_the_methods_but_Hartree–Fock": {"spread_in_%_of_r²SCAN's_distance": 1.4, "against_ZBL": "they disagree on the sign"}}, {"energy_eV": 100, "distance_Å": {"r²SCAN": 1.017, "LDA": 1.012, "PBE0": 1.017, "ωB97M-V": 1.02, "Hartree–Fock": 1.026, "MP2": 1.02, "CCSD(T)": 1.021, "ZBL": 0.986, "Kr–C": 0.995, "Molière": 1.076}, "formulas'_errors_in_%_of_r²SCAN's_distance": {"ZBL": -3.0, "Kr–C": -2.2, "Molière": 5.8}, "of_the_methods_but_Hartree–Fock": {"spread_in_%_of_r²SCAN's_distance": 0.9, "against_ZBL": "all stop the atoms farther apart"}}, {"energy_eV": 300, "distance_Å": {"r²SCAN": 0.735, "LDA": 0.732, "PBE0": 0.734, "ωB97M-V": 0.735, "Hartree–Fock": 0.738, "MP2": 0.735, "CCSD(T)": 0.735, "ZBL": 0.729, "Kr–C": 0.737, "Molière": 0.803}, "formulas'_errors_in_%_of_r²SCAN's_distance": {"ZBL": -0.7, "Kr–C": 0.4, "Molière": 9.3}, "of_the_methods_but_Hartree–Fock": {"spread_in_%_of_r²SCAN's_distance": 0.4, "against_ZBL": "all stop the atoms farther apart"}}, {"energy_eV": 1000, "distance_Å": {"r²SCAN": 0.507, "LDA": 0.506, "PBE0": 0.507, "ωB97M-V": 0.507, "Hartree–Fock": 0.508, "MP2": 0.507, "CCSD(T)": 0.507, "ZBL": 0.4966, "Kr–C": 0.503, "Molière": 0.536}, "formulas'_errors_in_%_of_r²SCAN's_distance": {"ZBL": -2.0, "Kr–C": -0.8, "Molière": 5.7}, "of_the_methods_but_Hartree–Fock": {"spread_in_%_of_r²SCAN's_distance": 0.3, "against_ZBL": "all stop the atoms farther apart"}}, {"energy_eV": 3000, "distance_Å": {"r²SCAN": 0.3319, "LDA": 0.3314, "PBE0": 0.3318, "ωB97M-V": 0.3319, "Hartree–Fock": 0.3322, "MP2": 0.3319, "CCSD(T)": 0.332, "ZBL": 0.3299, "Kr–C": 0.333, "Molière": 0.3389}, "formulas'_errors_in_%_of_r²SCAN's_distance": {"ZBL": -0.6, "Kr–C": 0.4, "Molière": 2.1}, "of_the_methods_but_Hartree–Fock": {"spread_in_%_of_r²SCAN's_distance": 0.2, "against_ZBL": "all stop the atoms farther apart"}}]}, "momentum_transfer_cross_section": {"about": "The classical scattering integral of 1 − cos θ over the impact area, at that energy in the centre-of-mass frame, by our own quadrature. A calculated curve counts only where it's positive, so the pair's attraction is left out. The nuclear stopping is the energy that the moving atom loses to one at rest, integrated over the impact area, and so is that area times half its loss in a head-on collision. It's for the elements' mean masses, and leaves out electronic stopping.", "values": [{"energy_eV": 100, "area_Å²": {"r²SCAN": 3.89, "LDA": 3.85, "PBE0": 3.89, "ωB97M-V": 3.9, "Hartree–Fock": 3.98, "MP2": 3.9, "CCSD(T)": 3.91, "ZBL": 3.65, "Kr–C": 3.72, "Molière": 4.3}, "formulas'_errors_in_%_of_r²SCAN's_area": {"ZBL": -6.2, "Kr–C": -4.5, "Molière": 10.4}, "nuclear_stopping": {"Al on Y": {"energy_in_the_laboratory_eV": 130, "eV_Å²": {"r²SCAN": 181.0, "ZBL": 170.0}}, "Y on Al": {"energy_in_the_laboratory_eV": 430, "eV_Å²": {"r²SCAN": 597.0, "ZBL": 560.0}}}}, {"energy_eV": 300, "area_Å²": {"r²SCAN": 2.16, "LDA": 2.15, "PBE0": 2.16, "ωB97M-V": 2.17, "Hartree–Fock": 2.19, "MP2": 2.17, "CCSD(T)": 2.17, "ZBL": 2.07, "Kr–C": 2.12, "Molière": 2.51}, "formulas'_errors_in_%_of_r²SCAN's_area": {"ZBL": -4.4, "Kr–C": -2.3, "Molière": 15.8}, "nuclear_stopping": {"Al on Y": {"energy_in_the_laboratory_eV": 391, "eV_Å²": {"r²SCAN": 302.0, "ZBL": 289.0}}, "Y on Al": {"energy_in_the_laboratory_eV": 1289, "eV_Å²": {"r²SCAN": 996.0, "ZBL": 952.0}}}}, {"energy_eV": 1000, "area_Å²": {"r²SCAN": 1.03, "LDA": 1.03, "PBE0": 1.03, "ωB97M-V": 1.03, "Hartree–Fock": 1.04, "MP2": 1.03, "CCSD(T)": 1.03, "ZBL": 1.01, "Kr–C": 1.03, "Molière": 1.2}, "formulas'_errors_in_%_of_r²SCAN's_area": {"ZBL": -2.6, "Kr–C": -0.1, "Molière": 16.5}, "nuclear_stopping": {"Al on Y": {"energy_in_the_laboratory_eV": 1303, "eV_Å²": {"r²SCAN": 481.0, "ZBL": 468.0}}, "Y on Al": {"energy_in_the_laboratory_eV": 4295, "eV_Å²": {"r²SCAN": 1580.0, "ZBL": 1540.0}}}}, {"energy_eV": 3000, "area_Å²": {"r²SCAN": 0.481, "LDA": 0.479, "PBE0": 0.481, "ωB97M-V": 0.481, "Hartree–Fock": 0.482, "MP2": 0.481, "CCSD(T)": 0.481, "ZBL": 0.469, "Kr–C": 0.48, "Molière": 0.522}, "formulas'_errors_in_%_of_r²SCAN's_area": {"ZBL": -2.5, "Kr–C": -0.2, "Molière": 8.6}, "nuclear_stopping": {"Al on Y": {"energy_in_the_laboratory_eV": 3910, "eV_Å²": {"r²SCAN": 672.0, "ZBL": 655.0}}, "Y on Al": {"energy_in_the_laboratory_eV": 12885, "eV_Å²": {"r²SCAN": 2210.0, "ZBL": 2160.0}}}}]}, "electronic_states": {"about": "In r²SCAN. The screening is the energy as a share of the bare nuclei's repulsion. The spin is the excess of electrons with one spin over those with the other, or 2S. Where S² is well over S(S + 1), the determinant mixes several spin states, and its spin needn't be the true ground state's. Other methods' spins are given where their lowest configuration's differs. A dipole is positive if the second atom's end is. The next configuration's energy is over the lowest's, and is given only where one that was run lies within 1 eV. It has to differ in its numbers of σ, π, δ or φ electrons, or of doubly filled orbitals.", "values": [{"distance_Å": 0.2, "screening": 0.261, "electrons": "22 σ, 22 π, 8 δ", "spin": 2, "S²": 2.01, "highest_filled_level_eV": -1.5, "dipole_D": 3.32, "next_configuration_eV": 0.0, "starts_tried": 11}, {"distance_Å": 0.25, "screening": 0.202, "electrons": "22 σ, 22 π, 8 δ", "spin": 2, "S²": 2.0, "highest_filled_level_eV": -5.47, "dipole_D": 1.41, "starts_tried": 10}, {"distance_Å": 0.3, "screening": 0.158, "electrons": "22 σ, 22 π, 8 δ", "spin": 2, "S²": 2.0, "highest_filled_level_eV": -5.49, "dipole_D": 1.55, "starts_tried": 11}, {"distance_Å": 0.35, "screening": 0.126, "electrons": "22 σ, 22 π, 8 δ", "spin": 2, "S²": 2.0, "highest_filled_level_eV": -4.57, "dipole_D": 2.0, "starts_tried": 10}, {"distance_Å": 0.4, "screening": 0.103, "electrons": "22 σ, 22 π, 8 δ", "spin": 2, "S²": 2.0, "highest_filled_level_eV": -3.83, "dipole_D": 2.6, "starts_tried": 11}, {"distance_Å": 0.45, "screening": 0.0861, "electrons": "22 σ, 22 π, 8 δ", "spin": 2, "S²": 2.01, "highest_filled_level_eV": -3.16, "dipole_D": 3.08, "starts_tried": 12}, {"distance_Å": 0.5, "screening": 0.0714, "electrons": "22 σ, 22 π, 8 δ", "spin": 2, "S²": 2.01, "highest_filled_level_eV": -2.82, "dipole_D": 3.28, "next_configuration_eV": 0.67, "starts_tried": 21}, {"distance_Å": 0.6, "screening": 0.048, "electrons": "24 σ, 20 π, 8 δ", "spin": 0, "S²": 0.0, "highest_filled_level_eV": -4.55, "dipole_D": 3.87, "next_configuration_eV": 0.95, "starts_tried": 16}, {"distance_Å": 0.7, "screening": 0.0337, "electrons": "24 σ, 20 π, 8 δ", "spin": 0, "S²": 0.0, "highest_filled_level_eV": -4.13, "dipole_D": 4.02, "next_configuration_eV": 0.99, "starts_tried": 17}, {"distance_Å": 0.8, "screening": 0.025, "electrons": "24 σ, 20 π, 8 δ", "spin": 0, "S²": 0.0, "highest_filled_level_eV": -3.49, "dipole_D": 3.83, "spin_in_other_methods": {"Hartree–Fock": 2}, "next_configuration_eV": 0.26, "starts_tried": 19}, {"distance_Å": 0.9, "screening": 0.0191, "electrons": "24 σ, 22 π, 6 δ", "spin": 4, "S²": 6.07, "highest_filled_level_eV": -4.04, "dipole_D": 4.73, "next_configuration_eV": 0.75, "starts_tried": 18}, {"distance_Å": 1.0, "screening": 0.0146, "electrons": "24 σ, 22 π, 6 δ", "spin": 4, "S²": 6.09, "highest_filled_level_eV": -3.95, "dipole_D": 4.02, "starts_tried": 19}, {"distance_Å": 1.1, "screening": 0.011, "electrons": "24 σ, 22 π, 6 δ", "spin": 4, "S²": 6.1, "highest_filled_level_eV": -3.2, "dipole_D": 3.69, "next_configuration_eV": 0.48, "starts_tried": 19}, {"distance_Å": 1.2, "screening": 0.00813, "electrons": "24 σ, 24 π, 4 δ", "spin": 0, "S²": 0.0, "highest_filled_level_eV": -3.48, "dipole_D": 4.09, "spin_in_other_methods": {"Hartree–Fock": "4, though it failed on another state, which may be lower"}, "next_configuration_eV": 0.42, "starts_tried": 15}, {"distance_Å": 1.3, "screening": 0.00587, "electrons": "24 σ, 24 π, 4 δ", "spin": 0, "S²": 0.0, "highest_filled_level_eV": -3.53, "dipole_D": 4.46, "next_configuration_eV": 0.79, "starts_tried": 16}, {"distance_Å": 1.4, "screening": 0.00421, "electrons": "24 σ, 24 π, 4 δ", "spin": 0, "S²": 0.0, "highest_filled_level_eV": -3.56, "dipole_D": 4.87, "next_configuration_eV": 0.91, "starts_tried": 15}, {"distance_Å": 1.5, "screening": 0.00302, "electrons": "24 σ, 24 π, 4 δ", "spin": 0, "S²": 0.0, "highest_filled_level_eV": -3.54, "dipole_D": 5.23, "next_configuration_eV": 0.87, "starts_tried": 15}, {"distance_Å": 1.6, "screening": 0.00216, "electrons": "24 σ, 24 π, 4 δ", "spin": 0, "S²": 0.0, "highest_filled_level_eV": -3.46, "dipole_D": 5.52, "next_configuration_eV": 0.73, "starts_tried": 15}, {"distance_Å": 1.8, "screening": 0.00108, "electrons": "24 σ, 24 π, 4 δ", "spin": 0, "S²": 0.0, "highest_filled_level_eV": -3.2, "dipole_D": 5.95, "spin_in_other_methods": {"Hartree–Fock": 2}, "next_configuration_eV": 0.32, "starts_tried": 17}, {"distance_Å": 2.0, "screening": 0.000432, "electrons": "25 σ, 23 π, 4 δ", "spin": 2, "S²": 2.03, "highest_filled_level_eV": -3.64, "dipole_D": 1.87, "spin_in_other_methods": {"Hartree–Fock": 4, "MP2": 0}, "next_configuration_eV": 0.18, "starts_tried": 19}, {"distance_Å": 2.2, "screening": -1.56e-05, "electrons": "25 σ, 23 π, 4 δ", "spin": 2, "S²": 2.05, "highest_filled_level_eV": -3.38, "dipole_D": 2.54, "spin_in_other_methods": {"LDA": 4, "PBE0": 4, "Hartree–Fock": 4, "MP2": 4}, "next_configuration_eV": 0.0, "starts_tried": 19}, {"distance_Å": 2.4, "screening": -0.000348, "electrons": "26 σ, 22 π, 4 δ", "spin": 2, "S²": 2.72, "highest_filled_level_eV": -3.82, "dipole_D": 1.94, "spin_in_other_methods": {"MP2": 4}, "next_configuration_eV": 0.03, "starts_tried": 25}]}, "convergence_with_the_basis": [{"distance_Å": 0.35, "r²SCAN_eV": {"double_zeta": 2650.6, "triple_zeta": 2630.0, "quadruple_zeta": 2627.7}, "triple_over_quadruple_in_%": 0.1}, {"distance_Å": 0.7, "r²SCAN_eV": {"double_zeta": 353.0, "triple_zeta": 351.2, "quadruple_zeta": 350.8}, "triple_over_quadruple_in_%": 0.1}, {"distance_Å": 1.3, "r²SCAN_eV": {"double_zeta": 33.05, "triple_zeta": 32.95, "quadruple_zeta": 32.92}, "triple_over_quadruple_in_%": 0.1}, {"distance_Å": 1.8, "r²SCAN_eV": {"double_zeta": 4.389, "triple_zeta": 4.362, "quadruple_zeta": 4.358}, "triple_over_quadruple_in_%": 0.1}], "against_VASP": {"about": "How close VASP's PAW files can come. These are other runs than those above: r²SCAN without spin and with Fermi smearing of 0.3 eV, for the pair and its atoms, so that both codes treat spin and occupations alike. The values are free energies. VASP had its PBE-made files, a cubic box of 11 Å and the stated cutoff. Its error is against PySCF with all electrons, and includes those of its frozen cores, its overlapping spheres, its cutoff and its box, and that of PySCF's basis. The box's reached 3.5% in tests with Cs, at 3 eV. VASP's error is given as a percentage only where the all-electron repulsion is over 3 eV. A null is a run that didn't converge or finish, as VASP's may not where its spheres overlap far.", "values": [{"distance_Å": 0.8, "all_electrons_eV": 227.9, "VASP_eV": {"Al and Y_sv at 400 eV": 101.8, "Al_sv_GW and Y_sv_GW at 900 eV": null}, "error_in_%": {"Al and Y_sv at 400 eV": -55.3}}, {"distance_Å": 0.9, "all_electrons_eV": 155.8, "VASP_eV": {"Al and Y_sv at 400 eV": 73.51, "Al_sv_GW and Y_sv_GW at 900 eV": null}, "error_in_%": {"Al and Y_sv at 400 eV": -52.8}}, {"distance_Å": 1.0, "all_electrons_eV": 108.1, "VASP_eV": {"Al and Y_sv at 400 eV": 57.51, "Al_sv_GW and Y_sv_GW at 900 eV": 114.6}, "error_in_%": {"Al and Y_sv at 400 eV": -46.8, "Al_sv_GW and Y_sv_GW at 900 eV": 6.1}}, {"distance_Å": 1.1, "all_electrons_eV": 73.83, "VASP_eV": {"Al and Y_sv at 400 eV": 47.55, "Al_sv_GW and Y_sv_GW at 900 eV": 76.35}, "error_in_%": {"Al and Y_sv at 400 eV": -35.6, "Al_sv_GW and Y_sv_GW at 900 eV": 3.4}}, {"distance_Å": 1.2, "all_electrons_eV": 49.67, "VASP_eV": {"Al and Y_sv at 400 eV": 37.33, "Al_sv_GW and Y_sv_GW at 900 eV": 50.45}, "error_in_%": {"Al and Y_sv at 400 eV": -24.8, "Al_sv_GW and Y_sv_GW at 900 eV": 1.6}}, {"distance_Å": 1.3, "all_electrons_eV": 33.22, "VASP_eV": {"Al and Y_sv at 400 eV": 27.66, "Al_sv_GW and Y_sv_GW at 900 eV": 33.52}, "error_in_%": {"Al and Y_sv at 400 eV": -16.7, "Al_sv_GW and Y_sv_GW at 900 eV": 0.9}}, {"distance_Å": 1.4, "all_electrons_eV": 22.24, "VASP_eV": {"Al and Y_sv at 400 eV": 19.93, "Al_sv_GW and Y_sv_GW at 900 eV": 22.4}, "error_in_%": {"Al and Y_sv at 400 eV": -10.4, "Al_sv_GW and Y_sv_GW at 900 eV": 0.7}}, {"distance_Å": 1.5, "all_electrons_eV": 14.96, "VASP_eV": {"Al and Y_sv at 400 eV": 14.1, "Al_sv_GW and Y_sv_GW at 900 eV": 15.04}, "error_in_%": {"Al and Y_sv at 400 eV": -5.7, "Al_sv_GW and Y_sv_GW at 900 eV": 0.6}}, {"distance_Å": 1.6, "all_electrons_eV": 10.09, "VASP_eV": {"Al and Y_sv at 400 eV": 9.824, "Al_sv_GW and Y_sv_GW at 900 eV": 10.12}, "error_in_%": {"Al and Y_sv at 400 eV": -2.6, "Al_sv_GW and Y_sv_GW at 900 eV": 0.3}}, {"distance_Å": 1.8, "all_electrons_eV": 4.451, "VASP_eV": {"Al and Y_sv at 400 eV": 4.458, "Al_sv_GW and Y_sv_GW at 900 eV": 4.445}, "error_in_%": {"Al and Y_sv at 400 eV": 0.2, "Al_sv_GW and Y_sv_GW at 900 eV": -0.1}}, {"distance_Å": 2.0, "all_electrons_eV": 1.584, "VASP_eV": {"Al and Y_sv at 400 eV": 1.603, "Al_sv_GW and Y_sv_GW at 900 eV": 1.581}}]}, "notes_on_the_results": {"doubts": ["At 2.4 Å a coupled-cluster amplitude is over 0.25, so one determinant describes the pair poorly, and MP2 and CCSD(T) are less sure there."]}, "run_times": ["a free atom's levels in PySCF, in r²SCAN and then Hartree–Fock, to choose its frozen core, 2 runs (1 atoms): 2 to 4 s each on 16 vCPUs (AMD EPYC).", "all-electron runs of a free atom in PySCF: a search of its configurations in r²SCAN, and then LDA, PBE0, ωB97M-V, Hartree–Fock, MP2 and CCSD(T), 2 runs (1 atoms): 10 to 235 s each on 16 vCPUs (AMD EPYC).", "all-electron runs of the pair at each distance in PySCF: a search of its configurations in r²SCAN, and then LDA, PBE0, ωB97M-V, Hartree–Fock, MP2 and CCSD(T) (2 atoms): 3,689 s on 32 vCPUs (AMD EPYC).", "a search of the pair's configurations, in all-electron Hartree–Fock in PySCF (2 atoms): 2,361 s on 16 vCPUs (Intel Xeon).", "all-electron runs of a free atom in PySCF, from each high-spin filling of its s and d orbitals: r²SCAN, LDA, PBE0, ωB97M-V, Hartree–Fock, MP2 and CCSD(T) (1 atoms): 171 s on 16 vCPUs (AMD EPYC).", "all-electron r²SCAN single points without spin in PySCF, of the pair and its atoms (2 atoms): 68 s on 16 vCPUs (AMD EPYC)."]}